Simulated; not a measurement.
{"material": "amorphous B₂O₃ on monolayer WSe₂", "family": "amorphous insulators on monolayer channels", "design": {"channel": "WSe2", "host": "B", "guest": null, "share": 0.3, "nitrogen": 0}, "what": "one periodic stack of amorphous B₂O₃ and monolayer WSe₂, with two interfaces", "formula": "W12B62H8O97Se24", "method": "A stack is periodic, with one perfect trigonal prismatic sheet of 12 formula units between the two faces of a film of the insulator. The film was melted and quenched alone by the learned potential PET-MAD, with every mass set to 25 u, and four hydrogens on each face, which extra anions balance (two H₂O in an oxide). Restraints kept it within 21 Å, the anions apart, and each hydrogen on an anion near its face. That potential, with D3's dispersion, laid the sheet on the film and set the stack's height. Then r²SCAN+rVV10 relaxed its atoms for up to about eight steps at Γ, and r²SCAN at one other k-point lined up the sheet and the film's middle by the potentials at their atoms. The insulator's edges are medians over 6 cells of the glass alone, which PET-MAD quenched and r²SCAN relaxed. They are from PBE0 with 1/ε∞ of exact exchange, in one snapshot of PET-MAD's zero-point and 300 K vibrations. The sheet is cut from the 2H crystal, as r²SCAN+rVV10 relaxes that. Its edges are the free sheet's in HSE06, each moved as spin–orbit coupling moves r²SCAN's. The code is our DFT code, but for the crystal, the spin–orbit shifts and the glass's ε∞, which are VASP's.", "check_against_measurements": {"summary": "This method failed its check, against 20 barriers for holes by photoemission on MoS₂ and WS₂ of one or more layers. A change of insulator was 1.31 eV off (root mean square), where 0.5 was allowed and predicting no change gives 1.28. The values were 1.0 eV off, and the worst, one each of TiO₂ and ZnO, 2.5 eV. Three changes of channel on silica were 0.95 eV off, against 0.57. Six conduction edges by internal photoemission were from 0.4 eV too low to 1.4 eV too high. These figures are from before hydrogen was tethered to the anions in the melt. The channel's gap, which the barrier for electrons subtracts, is unchecked, as are the density, the permittivity and the bonds.", "properties": {}}, "caveats": ["The barriers rest on the dipoles of the film's faces, which the potential and the assumed amount of hydrogen set, and the standard errors leave that out. The potential feels no long-range field, and nothing keeps a film unpolarised. So a stack's barriers are for the film's middle, between faces whose own can differ by 2 eV. An insulator that is grown on a sheet may meet it quite differently, and its screening of the sheet's gap isn't included.", "A stack has a gap if r²SCAN gives it over 0.3 eV at its one k-point. The others are averaged in, and the mean is unsound if they are the majority.", "By our own rule, a cell is partly crystallised if its cations' strongest Bragg peak is over half a perfect crystal's. Glassy ones have 0.15 to 0.4 of it, and some lie between.", "The hybrid's gaps of these glasses can miss those of real films by about 2 eV either way. Silica's is 9.9 eV against a measured 8.9 (Afanas'ev and Stesmans, 2000).", "The quick quench leaves defects in some films, such as molecules of water, or silicon with under four anions."], "this_stack": {"electron_barrier_ev": 2.91, "hole_barrier_ev": 5.711, "r2scan_gap_at_one_k_point_ev": 2.282}, "mean_of_all_stacks": {"electron_barrier_ev": 2.712, "hole_barrier_ev": 5.909, "percent_with_a_gap": 100.0}, "partly_crystallised": false, "strongest_bragg_peak_of_the_cations": 0.16, "closest_pair_across_without_hydrogen": {"atoms": "Se–B", "angstrom": 2.94}, "hydrogens_on_no_anion": 0, "quench_ps": 14.1, "structure_from_learned_potential": {"lattice_angstrom": [[11.424, 0.0, 0.0], [-5.712, 9.894, 0.0], [0.0, 0.0, 26.323]], "sites_fractional": [["W", 0.1509, 0.6576, 0.0552], ["Se", 0.8181, 0.325, 0.9933], ["Se", 0.8184, 0.3254, 0.1193], ["W", 0.3173, 0.9916, 0.0549], ["Se", 0.9848, 0.6578, 0.9918], ["Se", 0.9853, 0.6593, 0.1185], ["W", 0.1504, 0.1577, 0.0543], ["Se", 0.8177, 0.8252, 0.992], ["Se", 0.8183, 0.8248, 0.1185], ["W", 0.318, 0.4914, 0.055], ["Se", 0.983, 0.1579, 0.9919], ["Se", 0.9855, 0.1582, 0.1186], ["W", 0.4851, 0.8249, 0.0553], ["Se", 0.1505, 0.4906, 0.992], ["Se", 0.152, 0.4917, 0.1185], ["W", 0.4848, 0.3247, 0.0549], ["Se", 0.1511, 0.9911, 0.9911], ["Se", 0.1509, 0.9926, 0.1176], ["W", 0.6514, 0.6581, 0.0554], ["Se", 0.3184, 0.325, 0.9915], ["Se", 0.3172, 0.3238, 0.1173], ["W", 0.8178, 0.9917, 0.0556], ["Se", 0.4852, 0.6585, 0.9921], ["Se", 0.4842, 0.6576, 0.1186], ["W", 0.6516, 0.1582, 0.056], ["Se", 0.3179, 0.8246, 0.9922], ["Se", 0.3176, 0.8247, 0.1178], ["W", 0.8184, 0.4921, 0.0557], ["Se", 0.4859, 0.1578, 0.992], ["Se", 0.4835, 0.1578, 0.1185], ["W", 0.9847, 0.8251, 0.0549], ["Se", 0.6526, 0.492, 0.9921], ["Se", 0.6507, 0.4912, 0.1186], ["W", 0.9849, 0.3249, 0.0557], ["Se", 0.6517, 0.9924, 0.9925], ["Se", 0.6511, 0.991, 0.1189], ["O", 0.3392, 0.7462, 0.2806], ["O", 0.0781, 0.3287, 0.7418], ["O", 0.1188, 0.2343, 0.874], ["B", 0.067, 0.7151, 0.6955], ["O", 0.0929, 0.3456, 0.6518], ["B", 0.246, 0.5638, 0.5545], ["B", 0.9367, 0.5984, 0.2659], ["B", 0.0823, 0.1007, 0.5006], ["B", 0.9037, 0.492, 0.6114], ["B", 0.0782, 0.1506, 0.4087], ["O", 0.6789, 0.8752, 0.81], ["O", 0.6953, 0.8461, 0.6861], ["O", 0.5677, 0.0359, 0.6873], ["B", 0.5869, 0.7049, 0.2681], ["O", 0.5059, 0.6784, 0.6366], ["O", 0.2252, 0.9209, 0.2236], ["O", 0.7054, 0.445, 0.5271], ["O", 0.086, 0.9969, 0.5234], ["O", 0.8212, 0.3512, 0.4843], ["B", 0.3173, 0.3156, 0.3668], ["B", 0.4262, 0.9866, 0.3546], ["B", 0.4847, 0.4128, 0.5938], ["O", 0.6548, 0.0396, 0.4396], ["B", 0.8029, 0.3251, 0.74], ["O", 0.3769, 0.0442, 0.3207], ["B", 0.3455, 0.289, 0.2704], ["O", 0.2044, 0.4582, 0.5217], ["B", 0.0917, 0.4554, 0.6327], ["O", 0.4491, 0.8545, 0.4713], ["B", 0.1387, 0.7582, 0.7783], ["O", 0.4208, 0.4439, 0.6306], ["O", 0.4176, 0.1668, 0.4175], ["O", 0.0269, 0.1906, 0.3724], ["O", 0.8837, 0.7646, 0.3388], ["O", 0.6857, 0.2281, 0.8742], ["O", 0.1725, 0.7173, 0.8224], ["O", 0.2731, 0.6197, 0.8707], ["B", 0.8484, 0.641, 0.6605], ["O", 0.5625, 0.8035, 0.2505], ["B", 0.805, 0.7064, 0.2962], ["O", 0.4893, 0.8332, 0.8935], ["O", 0.0838, 0.0529, 0.7646], ["B", 0.2079, 0.8768, 0.3893], ["O", 0.591, 0.1775, 0.2756], ["O", 0.7759, 0.7057, 0.6592], ["O", 0.0045, 0.486, 0.4322], ["O", 0.56, 0.0374, 0.3568], ["B", 0.6391, 0.5144, 0.5219], ["O", 0.8946, 0.4389, 0.5643], ["O", 0.6503, 0.5536, 0.3763], ["O", 0.4095, 0.4224, 0.3921], ["O", 0.6399, 0.9722, 0.5247], ["O", 0.1284, 0.7943, 0.654], ["B", 0.7922, 0.2067, 0.868], ["O", 0.1116, 0.807, 0.5395], ["B", 0.3825, 0.7318, 0.8829], ["B", 0.5286, 0.5456, 0.384], ["B", 0.4647, 0.176, 0.3016], ["O", 0.0234, 0.1359, 0.6912], ["O", 0.7825, 0.2234, 0.707], ["O", 0.1329, 0.692, 0.7343], ["B", 0.584, 0.9543, 0.477], ["O", 0.6482, 0.2391, 0.6411], ["B", 0.6046, 0.3785, 0.7337], ["B", 0.71, 0.4893, 0.3999], ["B", 0.6726, 0.9903, 0.819], ["O", 0.1104, 0.8604, 0.7754], ["O", 0.5719, 0.0064, 0.7968], ["O", 0.2929, 0.2949, 0.3175], ["O", 0.6729, 0.8018, 0.4489], ["O", 0.9188, 0.3958, 0.7677], ["B", 0.666, 0.1648, 0.6778], ["B", 0.6178, 0.7869, 0.4012], ["O", 0.577, 0.4589, 0.7638], ["B", 0.1029, 0.7352, 0.4966], ["O", 0.6468, 0.8921, 0.3717], ["O", 0.9189, 0.4782, 0.2827], ["O", 0.6785, 0.6147, 0.4858], ["O", 0.3421, 0.6908, 0.5381], ["O", 0.714, 0.7436, 0.283], ["B", 0.4304, 0.9803, 0.6944], ["O", 0.8456, 0.5494, 0.4018], ["O", 0.1947, 0.9784, 0.4139], ["B", 0.2401, 0.3135, 0.8687], ["O", 0.6292, 0.3625, 0.4197], ["O", 0.4604, 0.7747, 0.7721], ["B", 0.0104, 0.4491, 0.3061], ["B", 0.9448, 0.3796, 0.4654], ["B", 0.1116, 0.3302, 0.5081], ["O", 0.0874, 0.9714, 0.8472], ["B", 0.4657, 0.5568, 0.6598], ["O", 0.5197, 0.6581, 0.385], ["B", 0.1233, 0.8337, 0.2553], ["O", 0.9898, 0.4829, 0.6455], ["O", 0.9305, 0.6563, 0.7003], ["B", 0.0174, 0.8094, 0.3363], ["O", 0.6462, 0.899, 0.6062], ["O", 0.968, 0.3252, 0.3249], ["O", 0.8291, 0.5528, 0.6221], ["O", 0.327, 0.8815, 0.3827], ["B", 0.6645, 0.023, 0.3862], ["B", 0.6473, 0.8809, 0.5549], ["B", 0.5268, 0.2692, 0.3913], ["O", 0.528, 0.4871, 0.5503], ["O", 0.086, 0.7769, 0.3709], ["O", 0.1325, 0.2255, 0.5221], ["O", 0.7927, 0.1361, 0.3663], ["B", 0.8003, 0.8216, 0.6853], ["O", 0.5118, 0.3097, 0.6006], ["O", 0.0605, 0.6969, 0.2467], ["B", 0.4738, 0.9011, 0.7699], ["B", 0.2847, 0.1103, 0.4113], ["O", 0.0868, 0.8867, 0.2943], ["O", 0.1432, 0.5519, 0.3098], ["O", 0.1931, 0.5467, 0.6021], ["O", 0.9819, 0.6629, 0.4719], ["B", 0.5613, 0.2885, 0.6441], ["O", 0.8297, 0.6224, 0.2664], ["B", 0.3385, 0.7625, 0.4968], ["B", 0.8037, 0.4129, 0.5255], ["O", 0.7738, 0.0895, 0.8463], ["O", 0.3834, 0.9175, 0.74], ["O", 0.3514, 0.9923, 0.6583], ["B", 0.0082, 0.0324, 0.7219], ["O", 0.0295, 0.0804, 0.4515], ["O", 0.7058, 0.358, 0.7497], ["B", 0.2503, 0.6108, 0.2784], ["O", 0.5272, 0.2784, 0.3401], ["B", 0.3639, 0.4925, 0.2474], ["B", 0.4562, 0.8247, 0.2536], ["B", 0.9452, 0.5673, 0.4343], ["B", 0.9213, 0.2134, 0.356], ["B", 0.6704, 0.7305, 0.4907], ["O", 0.2279, 0.1977, 0.4002], ["B", 0.5332, 0.5481, 0.7537], ["B", 0.0605, 0.2689, 0.6953], ["B", 0.1867, 0.607, 0.8296], ["B", 0.0421, 0.4055, 0.7696], ["O", 0.2705, 0.5318, 0.2431], ["O", 0.9178, 0.2995, 0.8847], ["B", 0.5691, 0.7647, 0.7899], ["O", 0.1353, 0.4895, 0.8049], ["O", 0.4001, 0.2107, 0.2617], ["O", 0.2142, 0.7363, 0.4781], ["B", 0.0921, 0.9597, 0.7963], ["O", 0.3322, 0.3644, 0.2329], ["O", 0.1925, 0.9815, 0.5997], ["O", 0.4654, 0.5475, 0.7114], ["O", 0.5679, 0.6455, 0.7901], ["O", 0.4683, 0.9357, 0.2285], ["B", 0.1293, 0.9294, 0.5544], ["O", 0.003, 0.3043, 0.4786], ["O", 0.5328, 0.3268, 0.6899], ["O", 0.668, 0.778, 0.5381], ["B", 0.6127, 0.8049, 0.6432], ["B", 0.2241, 0.9199, 0.6381], ["O", 0.9208, 0.9011, 0.7078], ["O", 0.3688, 0.3948, 0.8604], ["O", 0.4906, 0.5703, 0.2681], ["H", 0.5578, 0.099, 0.2525], ["H", 0.2623, 0.0129, 0.236], ["H", 0.6267, 0.1496, 0.3049], ["H", 0.3792, 0.9287, 0.2269], ["H", 0.0724, 0.0448, 0.8568], ["H", 0.715, 0.3165, 0.888], ["H", 0.9847, 0.2718, 0.879], ["H", 0.4286, 0.4164, 0.8891]]}, "structure_after_r2scan": {"lattice_angstrom": [[11.424, 0.0, 0.0], [-5.712, 9.894, 0.0], [0.0, 0.0, 26.323]], "sites_fractional": [["W", 0.1166, 0.5709, 0.0537], ["Se", 0.7835, 0.2376, 0.9902], ["Se", 0.7843, 0.2388, 0.1169], ["W", 0.2842, 0.906, 0.0534], ["Se", 0.9507, 0.5714, 0.9897], ["Se", 0.9498, 0.5712, 0.1168], ["W", 0.1165, 0.0713, 0.0523], ["Se", 0.7841, 0.7386, 0.9899], ["Se", 0.7845, 0.7382, 0.117], ["W", 0.2837, 0.4049, 0.0535], ["Se", 0.9498, 0.0719, 0.9893], ["Se", 0.952, 0.0724, 0.1167], ["W", 0.4523, 0.7399, 0.0537], ["Se", 0.1177, 0.4056, 0.9901], ["Se", 0.1172, 0.4047, 0.1172], ["W", 0.451, 0.2383, 0.0531], ["Se", 0.1173, 0.9043, 0.9893], ["Se", 0.1163, 0.9056, 0.1161], ["W", 0.6179, 0.5717, 0.0536], ["Se", 0.2846, 0.2391, 0.9894], ["Se", 0.2824, 0.2361, 0.1158], ["W", 0.7851, 0.9055, 0.0536], ["Se", 0.4511, 0.5725, 0.9903], ["Se", 0.4511, 0.572, 0.1169], ["W", 0.6173, 0.0713, 0.0537], ["Se", 0.2837, 0.7382, 0.991], ["Se", 0.284, 0.7388, 0.1168], ["W", 0.7837, 0.4051, 0.0532], ["Se", 0.4513, 0.0717, 0.9898], ["Se", 0.4507, 0.072, 0.117], ["W", 0.9505, 0.738, 0.0531], ["Se", 0.6174, 0.4054, 0.9897], ["Se", 0.6171, 0.4046, 0.1169], ["W", 0.9511, 0.2386, 0.0533], ["Se", 0.6198, 0.9061, 0.9905], ["Se", 0.6192, 0.9057, 0.1172], ["O", 0.3496, 0.7006, 0.278], ["O", 0.092, 0.3899, 0.7307], ["O", 0.141, 0.2939, 0.8685], ["B", 0.0766, 0.7743, 0.6902], ["O", 0.0652, 0.3771, 0.6412], ["B", 0.2211, 0.5611, 0.5452], ["B", 0.9536, 0.575, 0.2514], ["B", 0.0991, 0.12, 0.4964], ["B", 0.8713, 0.523, 0.6147], ["B", 0.1116, 0.1639, 0.3993], ["O", 0.7005, 0.9549, 0.8202], ["O", 0.6906, 0.8949, 0.6928], ["O", 0.5721, 0.0809, 0.6945], ["B", 0.6106, 0.6802, 0.2705], ["O", 0.4886, 0.7234, 0.65], ["O", 0.2475, 0.901, 0.2224], ["O", 0.6202, 0.4061, 0.5397], ["O", 0.1368, 0.0304, 0.5114], ["O", 0.751, 0.3201, 0.5005], ["B", 0.3328, 0.2943, 0.3504], ["B", 0.4576, 0.9772, 0.3463], ["B", 0.4416, 0.4364, 0.6152], ["O", 0.6696, 0.0355, 0.4379], ["B", 0.82, 0.3924, 0.7422], ["O", 0.4139, 0.0331, 0.3098], ["B", 0.3903, 0.2684, 0.2558], ["O", 0.1763, 0.4418, 0.5207], ["B", 0.0654, 0.4891, 0.6233], ["O", 0.4574, 0.8572, 0.4677], ["B", 0.157, 0.8189, 0.7719], ["O", 0.3937, 0.4866, 0.6517], ["O", 0.4459, 0.1724, 0.3997], ["O", 0.0636, 0.2088, 0.3626], ["O", 0.9009, 0.6892, 0.3324], ["O", 0.7363, 0.3415, 0.8648], ["O", 0.1854, 0.7721, 0.8156], ["O", 0.2668, 0.664, 0.8684], ["B", 0.8401, 0.6868, 0.6648], ["O", 0.5857, 0.7805, 0.2561], ["B", 0.8246, 0.6659, 0.2884], ["O", 0.4787, 0.8787, 0.8933], ["O", 0.0995, 0.1118, 0.7589], ["B", 0.2353, 0.8611, 0.3849], ["O", 0.6274, 0.1459, 0.2629], ["O", 0.7641, 0.7478, 0.6683], ["O", 0.9621, 0.4842, 0.4661], ["O", 0.5924, 0.0315, 0.352], ["B", 0.5779, 0.4984, 0.5377], ["O", 0.8376, 0.4505, 0.5711], ["O", 0.6434, 0.5429, 0.3836], ["O", 0.4026, 0.4107, 0.3741], ["O", 0.6354, 0.9812, 0.5252], ["O", 0.1302, 0.8518, 0.6476], ["B", 0.8331, 0.305, 0.8645], ["O", 0.1799, 0.8612, 0.5387], ["B", 0.3721, 0.7755, 0.8844], ["B", 0.5197, 0.5316, 0.3841], ["B", 0.5086, 0.1599, 0.2874], ["O", 0.0161, 0.1813, 0.6877], ["O", 0.7825, 0.2768, 0.7143], ["O", 0.1511, 0.756, 0.7266], ["B", 0.5912, 0.9569, 0.4755], ["O", 0.6291, 0.289, 0.6565], ["B", 0.622, 0.4491, 0.746], ["B", 0.7137, 0.4887, 0.4064], ["B", 0.696, 0.0723, 0.8258], ["O", 0.1256, 0.9193, 0.7698], ["O", 0.5896, 0.0812, 0.8045], ["O", 0.327, 0.2556, 0.3029], ["O", 0.6573, 0.7899, 0.4581], ["O", 0.9435, 0.4622, 0.7648], ["B", 0.6622, 0.2148, 0.688], ["B", 0.6056, 0.7659, 0.4094], ["O", 0.6119, 0.5423, 0.7751], ["B", 0.1329, 0.7715, 0.4991], ["O", 0.644, 0.8653, 0.3761], ["O", 0.9295, 0.4524, 0.2681], ["O", 0.6306, 0.5965, 0.5011], ["O", 0.3337, 0.675, 0.5268], ["O", 0.7368, 0.7127, 0.2855], ["B", 0.4347, 0.0295, 0.703], ["O", 0.8276, 0.5762, 0.4316], ["O", 0.2272, 0.9708, 0.405], ["B", 0.2633, 0.3728, 0.8673], ["O", 0.6684, 0.3543, 0.4042], ["O", 0.4817, 0.8471, 0.782], ["B", 0.0078, 0.4166, 0.2972], ["B", 0.8848, 0.3621, 0.4896], ["B", 0.0677, 0.3144, 0.517], ["O", 0.1239, 0.0434, 0.8416], ["B", 0.4548, 0.6078, 0.677], ["O", 0.5038, 0.6368, 0.3955], ["B", 0.1447, 0.8094, 0.2523], ["O", 0.9758, 0.5278, 0.6421], ["O", 0.9414, 0.7145, 0.6976], ["B", 0.0374, 0.7623, 0.335], ["O", 0.6405, 0.9274, 0.6097], ["O", 0.9377, 0.2967, 0.3219], ["O", 0.8025, 0.588, 0.6286], ["O", 0.3546, 0.8706, 0.3729], ["B", 0.6822, 0.0055, 0.3857], ["B", 0.6385, 0.8954, 0.5595], ["B", 0.5652, 0.2636, 0.3743], ["O", 0.4785, 0.4943, 0.5682], ["O", 0.1088, 0.7515, 0.3744], ["O", 0.0927, 0.2103, 0.5275], ["O", 0.8242, 0.0934, 0.3699], ["B", 0.7947, 0.8692, 0.6916], ["O", 0.461, 0.3299, 0.6253], ["O", 0.0818, 0.6755, 0.2386], ["B", 0.4906, 0.9712, 0.7801], ["B", 0.3115, 0.1022, 0.3978], ["O", 0.1092, 0.8504, 0.2955], ["O", 0.1439, 0.5049, 0.3023], ["O", 0.1553, 0.5709, 0.5872], ["O", 0.0001, 0.7035, 0.4868], ["B", 0.535, 0.3276, 0.6649], ["O", 0.8478, 0.602, 0.2492], ["B", 0.3424, 0.7632, 0.4898], ["B", 0.7309, 0.3921, 0.5372], ["O", 0.8014, 0.1771, 0.849], ["O", 0.3943, 0.9811, 0.7508], ["O", 0.3542, 0.0367, 0.6666], ["B", 0.011, 0.0847, 0.7201], ["O", 0.0656, 0.1193, 0.4455], ["O", 0.7365, 0.4425, 0.7515], ["B", 0.2592, 0.566, 0.2743], ["O", 0.5769, 0.2679, 0.3237], ["B", 0.3931, 0.4677, 0.2433], ["B", 0.4698, 0.7868, 0.2537], ["B", 0.9302, 0.5852, 0.4598], ["B", 0.935, 0.1974, 0.3526], ["B", 0.6422, 0.7221, 0.5022], ["O", 0.2458, 0.1815, 0.3859], ["B", 0.556, 0.6226, 0.7678], ["B", 0.0548, 0.3152, 0.6873], ["B", 0.2003, 0.6621, 0.8231], ["B", 0.0654, 0.4686, 0.7615], ["O", 0.2849, 0.4858, 0.2419], ["O", 0.9621, 0.3931, 0.8792], ["B", 0.5912, 0.8411, 0.8018], ["O", 0.1669, 0.5548, 0.7931], ["O", 0.4477, 0.1932, 0.246], ["O", 0.2225, 0.7508, 0.4719], ["B", 0.1148, 0.023, 0.791], ["O", 0.3834, 0.3536, 0.2217], ["O", 0.2332, 0.0403, 0.5944], ["O", 0.4764, 0.612, 0.7277], ["O", 0.5928, 0.7228, 0.8031], ["O", 0.4779, 0.8927, 0.2267], ["B", 0.1804, 0.9782, 0.549], ["O", 0.9411, 0.2853, 0.5035], ["O", 0.522, 0.373, 0.7117], ["O", 0.6481, 0.7824, 0.5478], ["B", 0.6038, 0.8464, 0.6512], ["B", 0.2407, 0.9744, 0.637], ["O", 0.9179, 0.9512, 0.7113], ["O", 0.3927, 0.454, 0.8618], ["O", 0.511, 0.547, 0.2697], ["H", 0.5868, 0.0609, 0.2428], ["H", 0.2927, 0.9912, 0.237], ["H", 0.6645, 0.1247, 0.2933], ["H", 0.3894, 0.8868, 0.2232], ["H", 0.1105, 0.1179, 0.8515], ["H", 0.7732, 0.4346, 0.8745], ["H", 0.0207, 0.354, 0.8769], ["H", 0.45, 0.4866, 0.8915]]}, "definitions": "The barrier for holes is the channel's valence edge less the insulator's, and that for electrons is the insulator's conduction edge less the channel's. By our own rule, the glass's valence edge passes over one filled level for every 20 anions, which in oxides usually puts it 0.2 to 0.7 eV under the highest, and with nitrogen can put it further. Its conduction edge passes over up to as many empty levels that are spread over fewer than ten atoms.", "run_times": ["r²SCAN and HSE06 on the channel in our DFT code, 2 runs (3 to 12 atoms): 24 to 45 s each on 16 vCPUs (AMD EPYC, Intel Xeon).", "melt, quench and vibrations of the glass with PET-MAD, 6 runs (130 atoms): 1,594 to 1,760 s each on 4 vCPUs (Intel Xeon).", "r²SCAN relaxation of the glass in our DFT code, 6 runs (130 atoms): 505 to 1,236 s each on 16 vCPUs (AMD EPYC, Intel Xeon).", "levels of the glass in our DFT code, once with HSE06 and twice with dielectric-dependent PBE0, 6 runs (130 atoms): 222 to 370 s each on 16 vCPUs (AMD EPYC, Intel Xeon).", "melt and quench of the film with PET-MAD, 16 runs (167 atoms): 1,559 to 3,298 s each on 4 vCPUs (AMD EPYC, Intel Xeon).", "relaxation of the sheet on the film with PET-MAD and D3, 16 runs (203 atoms): 525 to 1,056 s each on 4 vCPUs (AMD EPYC).", "r²SCAN+rVV10 relaxation of the stack in our DFT code, 16 runs (203 atoms): 72 to 227 s each on 16 vCPUs (AMD EPYC, Intel Xeon)."]}